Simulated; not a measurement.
{"formula": "Sr3Rh2Ga4", "space_group": "C2/m", "property": "optical response and colour of a metal", "method": {"name": "r²SCAN", "program": "dft", "known_error": "In our tests on 21 metals, its reflectance near 633 nm missed the measured one by 4 percentage points in the median, but by 19 to 28 in copper, TiN and AuAl₂, and in an earlier test by 38 in VN."}, "notes": ["The spectrum is that of independent particles, without local fields or spin–orbit coupling. The free electrons' damping isn't calculated, but taken as 0.1 eV. The transitions between bands are smeared by 0.1 eV, and their lifetimes, which would smooth peaks and dips, are left out.", "A reflectance is a flat surface's at normal incidence, and the colour is that of its mirror reflection in daylight. They and ε are means over polarisations. The film is free-standing and has that mean ε, and the sunlight is AM1.5G. The sphere is far smaller than the wavelength, and a value for a range is a mean over photon energy.", "The lowest plasmon is taken as the first energy at which ε₁ rises through zero with an ε₂ under 2, or under 5 if that zero is sharp. The strongest peak of energy loss can lie far higher. Over 8 eV ε₁ often grazes zero, so the plasmon can be many eV wide, and another zero could have counted. Its energy hasn't been tested against measurement."], "values": {"unscreened_plasma_energy_of_free_electrons_eV": 2.78, "least_unscreened_plasma_energy_over_polarisations_eV": 1.56, "polarisation_of_plasmon_and_onset": "in the direction in which the crystal conducts best", "lowest_plasmon_eV": 11.81, "interband_onset_eV": null, "reflectance_percent": {"450 nm": 48, "550 nm": 54, "633 nm": 57, "650 nm": 56}, "permittivity_at_633_nm": {"ε1": -4.3, "ε2": 17}, "interband_ε2": {"0.5 eV": 61, "0.75 eV": 44, "1 eV": 31, "1.25 eV": 21, "1.5 eV": 20, "2 eV": 16, "3 eV": 8.0, "5 eV": 4.4}, "plasmonic_quality_−ε1/ε2_at_633_nm": 0.25, "colour_CIELAB": {"L*": 79, "a*": 0, "b*": 6, "C*": 6}, "sunlight_absorbed_by_an_opaque_piece_percent": 43, "daylight_through_a_10_nm_film_percent": 32, "width_of_hyperbolic_range_eV": 0.0, "absorption_of_a_small_sphere_in_water_um2_per_um3": {"400 to 700 nm": 23, "700 to 1350 nm": 6.1}, "mean_interband_ε2_from_800_to_2500_nm": 33}, "structure": {"cell": {"a": 11.565, "b": 4.439, "c": 8.596, "beta": 104.76}, "sites": [["Sr", "2a", 0, 0, 0], ["Sr", "4i", 0.389, 0, 0.3103], ["Rh", "4i", 0.3038, 0, 0.6428], ["Ga", "4i", 0.1236, 0, 0.4054], ["Ga", "4i", 0.2752, 0, 0.9233]], "relaxed_in": "r²SCAN", "starting_structure": "a calculated one from the Alexandria database"}, "ground_state": {"method": "r²SCAN", "program": "dft", "energy_above_hull_meV_per_atom": 70, "magnetic_order": "none"}, "notes_on_the_results": {"notes": ["The free electrons' plasma energy is 2.78 eV (3.4 at 15° from c, 3.0 along b and 1.6 at 30° from a). The plasmon is given for light polarised in the direction in which the crystal conducts best. That polarisation's ε₁ first rises through zero at 6.23 eV, but with an ε₂ of 3.2 that is too damped to count as a plasmon. With such a loss a zero counts only if its width is under a fifth of its energy, and this one's width is 6.09 eV. The lowest zero that is sharp, or has little loss, is the plasmon at 11.81 eV.", "For light polarised in the direction in which the crystal conducts best, the ε₂ of the transitions between bands is already over 1 at 0.3 eV, the lowest energy that is looked at, so no onset is given. A clear window, in which it stays under 1 just above the plasmon, is looked for only where the plasmon lies under 5 eV.", "At 633 nm, by axis, ε is −8.1 + 20i along b, −7.0 + 15i at 20° from c and 2.4 + 16i at 35° from a. Depending on the polarisation, the reflectance runs from 48 to 63%, a contrast of 14 points by the unrounded values.", "The absorption of a small sphere of it in water has no strong, clear peak between 0.5 and 5 eV, but rises to 86 μm² per μm³ by 5 eV. The sphere's plasmon needs ε₁ near −3.5 and a small ε₂.", "From 0.3 eV, the lowest energy that is looked at, to 7.22 eV, ε₁ is negative for one polarisation and positive for another. But to count as hyperbolic it has to be larger in size than ε₂ in both, and no such range is 0.05 eV wide. Within that stretch it comes nearest at 0.56 eV, where ε is −31 + 72i at 24° from c and 14 + 31i at 39° from a."]}, "run_times": {"this_property": ["r²SCAN single point with independent-particle optics (9 atoms, 300 k-points, 144 bands, k·p interpolation between the k-points): 2.5 min on 4 vCPUs (AMD EPYC)."]}}